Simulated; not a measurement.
{"formula": "NiPtCuAl", "space_group": "F-43m", "property": "optical response and colour of a metal", "method": {"name": "r²SCAN", "program": "dft", "known_error": "In our tests on 21 metals, its reflectance near 633 nm missed the measured one by 4 percentage points in the median, but by 19 to 28 in copper, TiN and AuAl₂, and in an earlier test by 38 in VN."}, "notes": ["The spectrum is that of independent particles, without local fields or spin–orbit coupling. The free electrons' damping isn't calculated, but taken as 0.1 eV. The transitions between bands are smeared by 0.1 eV, and their lifetimes, which would smooth peaks and dips, are left out.", "A reflectance is a flat surface's at normal incidence, and the colour is that of its mirror reflection in daylight. They and ε are means over polarisations. The film is free-standing and has that mean ε, and the sunlight is AM1.5G. The sphere is far smaller than the wavelength, and a value for a range is a mean over photon energy. The dip is the lowest clear local minimum from 390 to 750 nm, and its place is only rough.", "r²SCAN puts the filled d bands of Cu too high, so any transitions from them begin too low, in a true metal by some tenths of an eV. These are the figures of the magnetic order that is given, and can change much with that order. The plasma energy and colour can be far off if the moments are false.", "The lowest plasmon is taken as the first energy at which ε₁ rises through zero with an ε₂ under 2, or under 5 if that zero is sharp. The strongest peak of energy loss can lie far higher. Over 8 eV ε₁ often grazes zero, so the plasmon can be many eV wide, and another zero could have counted. Its energy hasn't been tested against measurement."], "caution": "The crystal's structure or ground state is in some doubt; see the notes after the results.", "values": {"unscreened_plasma_energy_of_free_electrons_eV": 6.39, "lowest_plasmon_eV": 18.27, "interband_onset_eV": null, "reflectance_percent": {"450 nm": 52, "550 nm": 55, "633 nm": 53, "650 nm": 55}, "permittivity_at_633_nm": {"ε1": -3.6, "ε2": 14}, "dip_in_reflectance": {"wavelength_nm": 600, "reflectance_percent": 52}, "interband_ε2": {"0.5 eV": 47, "0.75 eV": 20, "1 eV": 17, "1.25 eV": 18, "1.5 eV": 18, "2 eV": 13, "3 eV": 9.0, "5 eV": 5.7}, "plasmonic_quality_−ε1/ε2_at_633_nm": 0.26, "colour_CIELAB": {"L*": 79, "a*": -3, "b*": 2, "C*": 4}, "sunlight_absorbed_by_an_opaque_piece_percent": 36, "daylight_through_a_10_nm_film_percent": 29, "absorption_of_a_small_sphere_in_water_um2_per_um3": {"400 to 700 nm": 22, "700 to 1350 nm": 6.0}, "mean_interband_ε2_from_800_to_2500_nm": 21}, "structure": {"cell": {"a": 5.869}, "sites": [["Ni", "4a", 0, 0, 0], ["Pt", "4b", 0.5, 0.5, 0.5], ["Cu", "4c", 0.25, 0.25, 0.25], ["Al", "4d", 0.75, 0.75, 0.75]], "relaxed_in": "r²SCAN", "starting_structure": "a calculated one from the Open Quantum Materials Database"}, "ground_state": {"method": "r²SCAN", "program": "dft", "energy_above_hull_meV_per_atom": 33, "magnetic_order": "ferromagnetic", "kind_of_order_is_decided_in_this_method": false}, "notes_on_the_results": {"notes": ["The mean ε₁ first rises through zero at 3.81 eV, but with an ε₂ of 6.8 that is too damped to count as a plasmon. The lowest zero that is sharp, or has little loss, is the plasmon at 18.27 eV.", "The mean ε₂ of the transitions between bands is already over 1 at 0.3 eV, the lowest energy that is looked at, so no onset is given. A clear window, in which it stays under 1 just above the plasmon, is looked for only where the plasmon lies under 5 eV.", "The absorption of a small sphere of it in water has no strong, clear peak between 0.5 and 5 eV, but rises to 60 μm² per μm³ by 5 eV. The sphere's plasmon needs ε₁ near −3.5 and a small ε₂.", "The remaining notes are on the crystal's structure and ground state.", "The magnetic order is undecided, since the lowest states are too close to rank with confidence. DFT often gives a metal weak moments that the real one lacks, so this one's may not be real."]}, "run_times": {"this_property": ["r²SCAN single point with independent-particle optics (4 atoms, 16×16×16 k-mesh, 58 bands, k·p interpolation between the k-points, spin-polarised): 92 s on 4 vCPUs (AMD EPYC)."]}}